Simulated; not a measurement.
{"formula": "Al2Si2O7", "space_group": "C2/c", "property": "point defect", "of": {"defect": "Ti on Al's site"}, "method": {"name": "r²SCAN supercell at one k-point, searched from several starting structures in PBEsol, relaxed in VASP, given its energies by single points in our DFT code, corrected for its size, and set against HSE06's band edges", "program": "VASP 6.6.1 for the supercells' structures, with our DFT code for their energies, our DFT code for the band edges and the permittivity, and pydefect 0.10.1 for the correction", "known_error": "Twenty-nine levels of Ti to Cu, nearly all in tetrahedral semiconductors, were 0.2 eV from measured ones on average, but both in gaps of over 3.5 eV were 0.8 too high; formation energies were 0.5 eV off for Schottky and Frenkel pairs, nearly all in halides, and a like calculation of neutral oxygen vacancies was 0.8 eV off. All those tests but the oxygen vacancies' had VASP's energies for the supercells, and not our DFT code's. The cells weren't relaxed again in our DFT code, which would usually change the energies only slightly. A capture's relaxation and emission peak are more sensitive to that."}, "notes": ["Charges from +1 to −3 were calculated, in a supercell of 88 atoms whose images lie 9.5 Å apart. There, at one mean-value k-point, away from Γ, VASP relaxed 25 defect structures with PBEsol, and then, with r²SCAN, the best at each charge that the defect held. A relaxation stops, often at its first step in the second functional, once it is predicted to gain under 4 meV more in the first or 8 meV in the second, and that gain is counted. One that runs out of steps may have up to 50 meV left. The size correction (after Kumagai and Oba) uses a static permittivity of 5.7 to 7.1 by axis.", "Where Ti has a partly filled d or f shell, its levels are less sure, since r²SCAN misplaces such a shell.", "The remaining notes are on the crystal's structure and ground state.", "The gap in r²SCAN is typically 20 to 30% too narrow, by our tests."], "caution": "Some of these results are doubtful; see the notes after them.", "values": {"host_band_gap_eV": 7.19, "stable_charges": [1, 0, -2], "transition_levels": [{"charges": "+1/0", "above_valence_band_eV": 3.71, "below_conduction_band_eV": 3.48}, {"charges": "0/-2", "above_valence_band_eV": 6.25, "below_conduction_band_eV": 0.94}], "formation_energy_with_fermi_level_at_valence_band_top_eV": {"+1": -3.14, "0": 0.57, "-1": 7.19, "-2": 13.06, "-3": 21.15}, "formation_energy_with_fermi_level_in_mid_gap_eV": 0.45, "growth_for_these_energies": {"favours_the_defect": "most", "chemical_potentials_from_elements_at_0_K_eV": {"Ti": -1.32, "Al": -1.7}, "in_equilibrium_with": ["the phases into which the crystal would decompose, in its place", "solid SiO₂ from the Materials Project", "solid Al₂SiO₅ from the Materials Project", "solid Ti₂O₃ from the Materials Project"]}, "unpaired_electrons": {"+1": 0, "0": 1, "-2": 1}, "capture_of_a_carrier": {"charge_before": 0, "captures": "hole", "zero_phonon_line_eV": 3.71, "relaxation_energy_eV": 1.1, "mean_phonon_energy_meV": 97, "huang_rhys_factor": 11.3, "classical_barrier_to_nonradiative_capture_eV": 1.54, "emission_peak_if_radiative_eV": 2.61, "emission_width_at_300_K_eV": 0.79}}, "structure": {"cell": {"a": 6.91, "b": 7.656, "c": 9.4, "beta": 111.5}, "sites": [["Al", "8f", 0.1753, 0.0743, 0.4782], ["Si", "8f", 0.2386, 0.2533, 0.7953], ["O", "4e", 0, 0.6817, 0.25], ["O", "8f", 0.1078, 0.0901, 0.1055], ["O", "8f", 0.2144, 0.4209, 0.106], ["O", "8f", 0.2192, 0.2685, 0.366]], "relaxed_in": "r²SCAN", "starting_structure": "a calculated one from the Materials Project"}, "ground_state": {"method": "r²SCAN", "program": "our DFT code", "energy_above_hull_meV_per_atom": 8, "magnetic_order": "none"}, "notes_on_the_results": {"notes": ["Aligned by the mean electrostatic potential, HSE06's valence-band top lies 0.89 eV below r²SCAN's, and its conduction-band bottom 0.22 eV above r²SCAN's, whose gap is 6.07 eV with the supercell's settings. Unless it is said below, a deep level stays put while those edges move, so its depth changes by that edge's shift.", "The formation energies and levels are from single points in our DFT code with r²SCAN, at the same k-point, on the structures that VASP relaxed: the perfect cell's and the defect's at charges of +1, 0, −1, −2 and −3. The elements' energies are our DFT code's too, as the chemical potentials are. The structures, the spins, the orbitals that decide which states count and the relaxation that follows a capture are VASP's. So are r²SCAN's own gap and band edges above, and the energy by which the perfect crystal traps a carrier, which therefore compares only roughly with the energies here.", "The level (0/−2) takes more than one electron at once (negative U), and there the charge −1 lies 0.37 eV higher.", "At a charge of +1, it has 5 O at 1.78 to 1.96 Å, where Al had 5 O at 1.74 to 1.91 Å. At a charge of 0, with one unpaired electron and 94% of the atoms' spin on one Ti, it has 5 O at 1.84 to 2.06 Å, where Al had 5 O at 1.74 to 1.91 Å. At a charge of −2, with one unpaired electron and 91% of the atoms' spin on one Ti, it has 3 O at 1.78 to 2.14 Å, where Al had 5 O at 1.74 to 1.91 Å (of which 2 O are now 2.18 to 2.36 Å away), and lies 0.7 Å off the site, and one O atom has moved 1.6 Å off its site.", "These energies put the crystal 8 meV per atom above its competing phases of other formulas, which is within the functional's error, so it is taken as level with them, which narrows the chemical potentials' range or fixes them.", "At a charge of 0 the defect can capture a hole from the valence-band top, which frees 3.71 eV. The atoms then move, by 1.4 amu^½ Å in mass-weighted distance, and give 1.10 eV to phonons, so the emission peaks at 2.61 eV. Of that relaxation, 0.41 eV is the correction for the cell's size, mostly for the ions' polarisation beyond it. The motion and its forces are only those within the cell. By the forces that set off that motion, the phonons' mean energy is 97 meV, and so the Huang–Rhys factor is 11. That makes the band 0.77 eV wide at half its height in the cold, and 0.79 eV at 300 K. The two states' parabolas cross 1.5 eV up, which is the classical barrier to capture without light. Any error in HSE06's gap passes into these energies. Stiff modes rule the phonons' mean energy, so the Huang–Rhys factor is a lower bound. This isn't the light of a transition within Ti's own d or f shells, which wasn't calculated. The hole is taken from its band's edge, though by this method it first traps itself in this crystal, by 0.95 eV, which would lower the zero-phonon line by as much. In our tests in GaN, this method's emission peaks were 0.15 to 0.9 eV too low.", "O₂ is taken as no richer than at 1000 K and 1 bar, and all else is at 0 K. With the Fermi level less than 3.14 eV above the valence-band top, or less than 0.65 eV below the conduction-band bottom, its energy is below zero, so it would form until it had pushed the Fermi level back.", "The size correction reaches 2.4 eV, so the energy at a charge of −3 is less sure. Each charge's spin was chosen at a k-point that splits degenerate levels, and in PBEsol unless another came close there, so a higher one may be the true one. Only the nearest neighbours are listed, so longer bonds may be left out. HSE06 often makes so wide a gap too narrow, by a few tenths of an eV or, in the widest, by over 2 eV, so levels may lie further from one edge or both than is given, and one just inside the true gap may be missed. The edges' error also passes into the formation energies of charged states, and of those with a shallow or localised carrier."]}, "run_times": {"this_property": ["Our DFT code, r²SCAN single point, 7 runs: from 8 s (22 atoms, 45 k-points) to 59 s (88 atoms, 1 k-point, spin-polarised, charged cell) on 4 vCPUs, summing to 4.1 min.", "Our DFT code, HSE06 single point (22 atoms, 30 k-points): 32 s on 16 vCPUs (AMD EPYC).", "Our DFT code, r²SCAN single point with band energies (22 atoms, 108 k-points, bands at 4 k-points): 6 s on 16 vCPUs (AMD EPYC).", "Our DFT code, r²SCAN DFPT Γ-point phonons, permittivity and Born charges with their ground state (22 atoms, 45 k-points, further k-points of its own for the field's response): 4 s on one H100 GPU.", "pydefect, finite-size charge corrections, 31 runs: 2 to 4 s each on 4 vCPUs, summing to 76 s.", "Its runs, timed or not, include those on the perfect crystal, and any on an element, but not those behind its hull of competing phases."]}}